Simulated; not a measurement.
{"formula": "Mn3Sc3S8", "space_group": "C2/m", "property": "electric field gradients and quadrupole couplings", "method": {"name": "r²SCAN", "program": "dft", "known_error": "In our tests on 74 crystals, none a known magnet or with a U, 83 quadrupole couplings lay typically 10% from the measured ones, but small ones can be far off, and in four salts with nearly degenerate d orbitals Fe's Mössbauer splittings were mostly 1.6 to 3 times too large."}, "notes": ["The gradients are for atoms at rest. Vzz is the tensor's principal value of largest size. A coupling is the size of eQVzz/h, for the isotope's tabulated quadrupole moment Q (Stone, IAEA, INDC(NDS)-0833, 2021). A site's number counts its element's sites in the structure's order.", "The gradients are those of the magnetic state, whose order, uneven filling of the orbitals or slight distortion can give a site a gradient or an asymmetry that the structure's symmetry forbids. Where it makes a site's atoms differ, the largest is given. An NQR line leaves out the hyperfine field of that order, which would split it.", "The remaining notes are on the crystal's structure and ground state.", "r²SCAN can choose the wrong magnetic order, or give one to a crystal that really has none."], "caution": "The crystal's structure or ground state is in some doubt; see the notes after the results.", "structure": {"cell": {"a": 12.965, "b": 7.386, "c": 7.326, "beta": 124.16}, "sites": [["Mn", "2a", 0, 0, 0], ["Mn", "4i", 0.3781, 0, 0.6303], ["Sc", "2c", 0, 0, 0.5], ["Sc", "4e", 0.25, 0.25, 0], ["S", "4i", 0.2391, 0, 0.7471], ["S", "4i", 0.2484, 0, 0.2389], ["S", "8j", 0.0077, 0.2315, 0.7713]], "relaxed_in": "r²SCAN", "starting_structure": "a calculated one from the Alexandria database"}, "values": {"sites": {"Mn1": {"Vzz_1e21_V_per_m2": -1.65, "asymmetry": 0.6, "isotope": "55Mn", "quadrupole_coupling_size_MHz": 13.2, "highest_NQR_line_MHz": 3.71}, "Mn2": {"Vzz_1e21_V_per_m2": -1.28, "asymmetry": 0.08, "isotope": "55Mn", "quadrupole_coupling_size_MHz": 10.2, "highest_NQR_line_MHz": 3.07}, "Sc1": {"Vzz_1e21_V_per_m2": 0.69, "asymmetry": 0.48, "Vzz_axis": "along b", "isotope": "45Sc", "quadrupole_coupling_size_MHz": 3.66, "highest_NQR_line_MHz": 0.766}, "Sc2": {"Vzz_1e21_V_per_m2": 1.27, "asymmetry": 0.58, "Vzz_axis": "towards a neighbouring S", "isotope": "45Sc", "quadrupole_coupling_size_MHz": 6.73, "highest_NQR_line_MHz": 1.39}, "S1": {"Vzz_1e21_V_per_m2": 2.63, "asymmetry": 0.09, "isotope": "33S", "quadrupole_coupling_size_MHz": 4.41, "highest_NQR_line_MHz": 2.21}, "S2": {"Vzz_1e21_V_per_m2": 3.36, "asymmetry": 0.75, "isotope": "33S", "quadrupole_coupling_size_MHz": 5.63, "highest_NQR_line_MHz": 3.07}, "S3": {"Vzz_1e21_V_per_m2": 6.26, "asymmetry": 0.51, "isotope": "33S", "quadrupole_coupling_size_MHz": 10.5, "highest_NQR_line_MHz": 5.47}}}, "ground_state": {"method": "r²SCAN", "program": "dft", "energy_above_hull_meV_per_atom": 22, "magnetic_order": "antiferromagnetic", "kind_of_order_is_decided_in_this_method": false}, "notes_on_the_results": {"notes": ["The remaining notes are on the crystal's structure and ground state.", "The crystal's relaxation began in space group R-3m with 14 atoms in the primitive cell, and didn't keep that symmetry.", "The magnetic order is undecided, since the lowest states are too close to rank with confidence.", "Against the structure on which the magnetic orders were first compared, the lowest one's relaxation strains the crystal by up to 2.0% and shifts atoms by up to 0.10 Å.", "Without a U, the gap in r²SCAN of a compound with moments on an open d shell can be several times too narrow."]}, "run_times": {"this_property": ["r²SCAN single point with electric field gradients (28 atoms, 200 k-points, spin-polarised): 71 s on 16 vCPUs (Intel Xeon)."]}}